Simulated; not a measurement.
{"formula": "NbVPt6", "space_group": "P4/mmm", "property": "magnetic ground state among collinear orders", "method": {"name": "r²SCAN", "program": "dft", "known_error": "On metals of V to Ni other than oxides and halides in our tests, it told rightly whether a magnet has a net moment or is an antiferromagnet in 82 of 96, made strong magnets' net moments 14% too large on average, and gave moments to 13 of 22 that have no magnetic order. Its competing phases and elements may have used any of our builds. Put on one zero, their energies agreed within 0.13 meV per atom in nine of ten, but about one magnetic run in fifty ended in another state."}, "notes": ["The moments are spins alone, and a site's is that within a sphere whose radius is about 0.4 of its atom's shortest bond.", "A label such as Pt2 counts that element's sites, in the structure's order.", "The values with spin–orbit coupling rest on a further run, with no atom moved and the spins started along c. All the others leave it out.", "The polarisation is averaged over about 0.1 eV.", "Moments that are too large can reverse the polarisation's sign, as they do in iron.", "In our tests r²SCAN made most magnetic metals' net moments too large, a few by over half. A weak moment can be several times too large, and even a large one may not be real."], "caution": "Some of these results are doubtful; see the notes after them.", "structure": {"cell": {"a": 3.948, "c": 7.869}, "sites": [["Nb", "1a", 0, 0, 0], ["V", "1b", 0, 0, 0.5], ["Pt", "1c", 0.5, 0.5, 0], ["Pt", "1d", 0.5, 0.5, 0.5], ["Pt", "4i", 0, 0.5, 0.2488]], "relaxed_in": "r²SCAN", "starting_structure": "a calculated one from the Alexandria database"}, "values": {"magnetic_order": "ferromagnetic", "kind_of_order_is_decided_in_this_method": true, "net_moment_μB_per_formula_unit": 2.14, "magnetisation_T": 0.2, "site_moments_μB": {"Nb": 0.13, "V": 1.98, "Pt2": -0.03}, "spin_polarisation_at_fermi_level_percent": 64, "with_spin_orbit": {"sizes_of_spin_moments_μB": {"Nb": 0.15, "V": 1.99}, "net_spin_moment_μB_per_formula_unit": 2.22}, "without_it_on_the_same_k_points": {"sizes_of_spin_moments_μB": {"Nb": 0.16, "V": 2.0}, "net_spin_moment_μB_per_formula_unit": 2.22}, "list_of_orders": [{"order": "parallel spins", "energy_meV_per_magnetic_atom": 0}, {"order": "spins opposed in none of the V–V pairs at 3.95 Å and all at 7.86 Å", "energy_meV_per_magnetic_atom": 11.5}, {"order": "spins opposed in 1/4 of the V–V pairs at 3.95 Å and none at 7.86 Å", "energy_meV_per_magnetic_atom": 29}, {"order": "spins opposed in all of the V–V pairs at 3.95 Å and all at 7.86 Å", "energy_meV_per_magnetic_atom": 36}]}, "ground_state": {"method": "r²SCAN", "program": "dft", "energy_above_hull_meV_per_atom": 36}, "notes_on_the_results": {"notes": ["By their coarse meshes of k-points, the list's energies can be several meV off.", "This is the lowest state found from eight collinear starts. The list's distances and energies, per V, are from rougher runs with fewer k-points, on the structure relaxed from parallel spins. With the two compared states relaxed and with the full k-points, the best other state lies 12.2 meV per V higher. The list leaves out further states, from +40 up."]}}